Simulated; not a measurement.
{"formula": "CsAg2MoBr8", "space_group": "P-1", "property": "effective masses", "method": {"name": "r²SCAN+U+rVV10 without spin–orbit coupling or phonons, as the bare bands' conductivity masses, averaged over each edge's carriers at 300 K", "program": "The DFT code and BoltzTraP2 26.3.1", "known_error": "We have no test on magnets, whose masses depend strongly on the functional and the U."}, "notes": ["A carrier's mass is the harmonic mean over directions.", "The distance to the next band is the least at one k-point, among the states within 0.1 eV of the edge.", "A density-of-states mass is that of one band with both spins which would hold as many carriers.", "The moments are held in their order, which a real crystal may have lost at 300 K. Another order, even of nearly the same energy, can halve or double a heavy mass.", "These masses can depend strongly on the U, and with the same U two codes differed by a quarter in one of our tests. Real carriers in such a crystal may hop as small polarons, which are left out.", "Coordinates of k are in the reciprocal axes of the conventional cell.", "The remaining notes are on the crystal's structure and ground state.", "r²SCAN+U+rVV10 can choose the wrong magnetic order, or give one to a crystal that really has none."], "caution": "Some of these results are doubtful; see the notes after them.", "values": {"electron_mass_mₑ": 1.7, "electron_masses_by_direction_mₑ": {"at 9° from [1−1−1]": 0.79, "at 22° from the normal to the ac plane": 2.0, "at 20° from [101]": 33}, "electron_density_of_states_mass_mₑ": 2.7, "effective_density_of_conduction_states_at_300_K_per_cm3": 1.1e+20, "conduction_bottom_at": "zone-boundary point k = (0, 0.5, 0.5)", "distance_to_the_next_conduction_band_of_its_spin_eV": 2.81, "distance_to_the_conduction_bottom_of_the_other_spin_eV": 0.01, "hole_mass_mₑ": 2.8, "hole_masses_by_direction_mₑ": {"at 9° from a": 1.5, "at 15° from b": 3.0, "at 11° from the normal to the ab plane": 15}, "hole_density_of_states_mass_mₑ": 3.5, "effective_density_of_valence_states_at_300_K_per_cm3": 1.7e+20, "valence_top_at": "zone-boundary point k = (0.5, 0.5, 0.5)", "distance_to_the_next_valence_band_of_its_spin_eV": 0.03, "distance_to_the_valence_top_of_the_other_spin_eV": 0.06}, "structure": {"cell": {"a": 6.582, "b": 6.869, "c": 8.974, "alpha": 73.71, "beta": 81.04, "gamma": 88.28}, "sites": [["Cs", "1a", 0, 0, 0], ["Ag", "2i", 0.5715, 0.5063, 0.7821], ["Mo", "1g", 0, 0.5, 0.5], ["Br", "2i", 0.1185, 0.5266, 0.7603], ["Br", "2i", 0.2737, 0.777, 0.338], ["Br", "2i", 0.2729, 0.2214, 0.4747], ["Br", "2i", 0.4887, 0.2318, 0.0555]], "relaxed_in": "r²SCAN+U+rVV10 (U = 2.7 eV on Mo)", "starting_structure": "a calculated one from the Alexandria database"}, "ground_state": {"method": "r²SCAN+U+rVV10", "program": "dft", "energy_above_hull_meV_per_atom": 62, "magnetic_order": "ferromagnetic"}, "notes_on_the_results": {"notes": ["The gap of these bands, 0.13 eV, is well under HSE06's, 0.35, so their edges may be other states than the real ones, or have other shapes.", "The remaining notes are on the crystal's structure and ground state.", "The crystal's relaxation moved far from the starting structure.", "The gap in r²SCAN+U+rVV10 may be too narrow, but a U on Mo or W can also open a gap in a crystal that is really a metal."]}, "run_times": {"this_property": ["r²SCAN+U+rVV10 single point with band energies, 6 runs (12 atoms, 240 k-points, spin-polarised): from 90 s (bands at 1 k-point) to 3.5 min (bands at 320 k-points) on 16 vCPUs (Intel Xeon), summing to 15 min.", "BoltzTraP2, band interpolation and Boltzmann transport (12 atoms, 8 bands, 599 irreducible k-points): 7 s on 4 vCPUs (Intel Xeon).", "Together these used 4.0 vCPU-hours."]}}